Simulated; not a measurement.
{"formula": "K3Sc2VSe6", "space_group": "C2/m", "property": "Bader charges", "method": {"name": "r²SCAN+rVV10, with Bader's analysis of the density", "program": "our DFT code", "known_error": "In our tests on over 100 crystals, our DFT code's and VASP's mean charges of an element differed by 0.01 e in the median, and by about 0.3 e at most, in perchlorates, where our DFT code's match a calculation with all the electrons."}, "notes": ["A Bader charge is not an oxidation state: in a salt it's usually smaller, and in an alloy it also counts how the atoms share the space.", "Our own script averages the atoms' charges, and gives any maximum of the density on a bond between two like atoms of a non-metal or metalloid to those atoms.", "The remaining notes are on the crystal's structure and ground state.", "Without a U, the gap in r²SCAN+rVV10 of a compound with moments on an open d shell can be several times too narrow.", "r²SCAN+rVV10 can choose the wrong magnetic order, or give one to a crystal that really has none."], "caution": "The crystal's structure or ground state is in some doubt; see the notes after the results.", "values": {"mean_charges_e": {"K": 0.78, "Sc": 1.82, "V": 1.47, "Se": -1.24}, "mean_basin_volumes_Å3": {"K": 20.6, "Sc": 10.8, "V": 11.2, "Se": 34.1}}, "structure": {"cell": {"a": 6.796, "b": 11.747, "c": 7.834, "beta": 106.77}, "sites": [["K", "2a", 0, 0, 0], ["K", "4g", 0, 0.3303, 0], ["Sc", "4h", 0, 0.1659, 0.5], ["V", "2d", 0, 0.5, 0.5], ["Se", "4i", 0.242, 0, 0.6954], ["Se", "8j", 0.2262, 0.3384, 0.6938]], "relaxed_in": "r²SCAN+rVV10", "starting_structure": "a calculated one from the Alexandria database"}, "ground_state": {"method": "r²SCAN+rVV10", "program": "our DFT code", "energy_above_hull_meV_per_atom": 17, "magnetic_order": "antiferromagnetic"}, "notes_on_the_results": {"notes": ["The remaining notes are on the crystal's structure and ground state.", "In its magnetic order, a distortion strains the crystal by up to 0.2%, which is averaged out in the structure that is given."]}, "run_times": {"this_property": ["Our DFT code, r²SCAN+rVV10 single point with Bader charges (24 atoms, 90 k-points, spin-polarised): 88 s on 16 vCPUs (AMD EPYC)."]}}